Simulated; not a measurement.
{"formula": "Sc5GaS4", "space_group": "I4/m", "property": "orbital make-up of the electronic states", "method": {"name": "r²SCAN, with Löwdin's projections of the states", "program": "our DFT code", "known_error": "In our tests on 61 crystals, our DFT code and VASP agreed within 0.05 eV on a centre and 1 point on a share nine times in ten, but another choice of orbitals often changes a share by 10 to 60% of itself, and typically moves a centre by 0.1 eV, or by 0.3 for an early metal's d and 0.7 for a metal's p."}, "notes": ["Our DFT code projects the states on free atoms' orbitals, made orthogonal by Löwdin's method, and our own script averages over energy, so counts and shares are approximate.", "A shell's centre is the mean energy of the middle 80% of its filled states, over all its element's atoms, and its marks are the means around their 10% and 90% points. Its count includes its share of the bonds, so a formally empty shell has one too.", "Energies are from the Fermi level, and states are counted down to −17 eV. A shell may have gaps between its marks, so its centre is a mean and needn't be a level. Weight in a distant band can pull a mark far out, and the centre too.", "Densities of states are of both spins, and are converged to about 5%, except beside narrow peaks and in dips. Those at the Fermi level are averaged over about 0.1 eV, so beside a steep edge they take in its tail.", "The rest of the states lies in shells that aren't named, such as most elements' outer s, or in no orbital, as between the atoms. Most metals' empty p shells aren't projected on, so their neighbours' counts and shares take in part of that weight.", "The d shell of Sc is wide enough to take in part of the neighbours' states, so its weight in the filled states and at the Fermi level can be too high."], "structure": {"cell": {"a": 8.346, "c": 5.277}, "sites": [["Sc", "2a", 0, 0, 0], ["Sc", "8h", 0.2001, 0.4009, 0], ["Ga", "2b", 0, 0, 0.5], ["S", "8h", 0.1, 0.6981, 0]], "relaxed_in": "r²SCAN", "starting_structure": "a calculated one from the Alexandria database"}, "values": {"filled_shells": {"Sc 3d": {"electrons_per_atom": 1.9, "centre_eV": -3.25, "lower_mark_eV": null, "upper_mark_eV": -0.5}, "Ga 4s": {"electrons_per_atom": 1.3, "centre_eV": -6.57, "lower_mark_eV": -7.6, "upper_mark_eV": -5.0}, "Ga 4p": {"electrons_per_atom": 2.7, "centre_eV": -1.69, "lower_mark_eV": -5.4, "upper_mark_eV": -0.8}, "S 3p": {"electrons_per_atom": 4.8, "centre_eV": -5.33, "lower_mark_eV": -6.6, "upper_mark_eV": -4.4}}, "states_at_the_fermi_level_per_eV_per_atom": 0.34, "mean_states_per_eV_per_atom_in_ranges_from_the_fermi_level": {"−1.5 to 0 eV": 0.38, "−0.3 to 0 eV": 0.28, "0 to 0.3 eV": 0.41, "0 to 1.5 eV": 0.74}, "shares_at_the_fermi_level_percent": {"Sc 3d": 81, "Ga 4p": 6, "S 3p": 6, "the rest": 6}, "states_at_the_fermi_level_per_eV_per_atom_of_its_element": {"Sc 3d": 0.55, "Ga 4s": 0.004, "Ga 4p": 0.22, "S 3p": 0.053}}, "ground_state": {"method": "r²SCAN", "program": "our DFT code", "energy_above_hull_meV_per_atom": 17, "magnetic_order": "none"}, "notes_on_the_results": {"notes": ["Part of Sc 3d lies far down, among the s bands, which pull its lower mark down to −8.8 eV, so that isn't given as a value.", "Within 1.5 eV of the Fermi level the density of states, per eV and atom and averaged over about 0.1 eV, is highest (1.34) at the upper end of that range. Within 1.5 eV of the Fermi level it is lowest (0.20) at −0.55 eV."]}, "run_times": {"this_property": ["Our DFT code, r²SCAN single point with density of states (10 atoms, 8×8×8 k-mesh, 15×15×15 k-mesh for the density of states): 32 s on 16 vCPUs (AMD EPYC)."]}}